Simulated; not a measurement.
{"formula": "YTi0.875V0.125O3", "space_group": "Pnma", "property": "random alloy", "of": {"alloy": "YTi1-xVxO3", "x": 0.125}, "method": {"name": "r²SCAN+U (U = 1.4 eV on Ti and 1 eV on V) on a special quasirandom cell of 80 atoms, at 0 K and without the entropy of mixing; the gap is HSE06's without spin–orbit coupling, from that cell's highest filled level to its lowest empty one", "program": "The DFT code, and icet 4.0 for the arrangement", "known_error": "In our tests on seven magnetic oxides of Ti or V, HSE06's gap was 0.9 to 2.2 eV wider than the measured one."}, "notes": ["The gap is that of one small arrangement, whose outermost levels may lie on a few atoms, so it can differ in a larger cell.", "In our tests two codes' mixing energies differed by up to 1.3 meV per atom, which here would be 0.06 eV in the interaction parameter.", "HSE06 can hold up the moments of an open d shell, and open a false gap in a compound that is really a metal, or make a real gap far too wide.", "r²SCAN+U can choose the wrong magnetic order for an end member, or give one to a crystal that really has none.", "The cell holds only 2 V atoms, so it is a rough stand-in for a random alloy.", "The distances are means over each shared site's 6 nearest atoms.", "The formation energy is relative to hcp Y (ferromagnetic in r²SCAN, unlike the real metal; the moments lower that metal by about 40 meV per Y atom), Ti's fitted energy, V's fitted energy and O₂'s fitted energy."], "caution": "Some of these results are doubtful; see the notes after them.", "structure": {"cell": {"a": 5.708, "b": 7.626, "c": 5.324}, "sites": [["Y", "4c", 0.074, 0.25, 0.4781], [{"Ti": 0.875, "V": 0.125}, "4a", 0, 0, 0], ["O", "4c", 0.4551, 0.25, 0.6233], ["O", "8d", 0.19, 0.5585, 0.6908]], "relaxed_in": "r²SCAN+U", "starting_structure": "one between the relaxed YTiO3 and YVO3, both begun in the structure of YTiO3, which is a measured one from the Crystallography Open Database"}, "values": {"band_gap_eV": 1.41, "mixing_energy_meV_per_atom": -0.3, "interaction_parameter_eV_per_shared_site": -0.014, "formation_energy_eV_per_atom": -3.557, "net_spin_moment_μB_per_atom": 0.22, "mean_sizes_of_spin_moments_in_atomic_spheres_μB": {"Ti": 0.63, "V": 1.84}, "density_g_per_cm3": 5.31, "volume_Å3_per_atom": 11.59, "volume_above_vegards_law_percent": 0.1, "mean_nearest_neighbour_distances_Å": {"Ti–O": 2.04, "V–O": 2.07}}, "ground_state": {"method": "r²SCAN+U", "program": "dft", "energy_above_hull_meV_per_atom": 9}, "notes_on_the_results": {"notes": ["Among measured and predicted phases the hull is of YTiO3 (Pnma), Y2TiO5 (Pnma), Y3Ti4O12 (Pnma) and V, and lies 9 meV per atom below the end members in this structure, from which the mixing energy is taken.", "The cell's spins were started in the ferromagnetic order that was found for YTiO3, but any on V as they lie in YVO3, with its ions' orbitals filled as in the end members. No other start was tried, so a lower state may exist, and a real alloy's spins may be disordered. The mixing energy is taken from each end member's own lowest state, which for YVO3 is ferromagnetic.", "A U can give moments to a compound with one d electron that really has none, as it does the metal SrVO₃, and VO₂, whose ions really pair. An end member here has similarly small moments, so the alloy's values may share that doubt.", "The structure is the supercell's average, in YTiO3's symmetry, and the atoms lie up to 0.14 Å from its sites. A learned potential took the relaxation's first steps, and DFT finished it.", "The lowest calculated mixture of competing phases rests on the fitted energy of V, with which that metal's compounds are usually off by 0.1 eV for each of its atoms, and seldom by over 0.3. Alloys and other metal-rich compounds of V are left out in r²SCAN+U, and one of them might lower the mixture."]}, "run_times": {"this_property": ["r²SCAN+U single point, 13 runs (spin-polarised): from 8 s (20 atoms, 36 k-points) to 36 s (20 atoms, 180 k-points) on 16 vCPUs, summing to 4.3 min.", "r²SCAN+U single point, 18 runs: from 7 s (20 atoms, 24 k-points, spin-polarised, light settings) to 7.1 min (40 atoms, 100 k-points, spin-polarised) on 4 vCPUs, summing to 15 min.", "r²SCAN+U search for the lowest filling of the orbitals, 4 runs (20 atoms, 18 k-points, spin-polarised, light settings): 13 s to 11 min each on 4 vCPUs, summing to 13 min.", "r²SCAN+U relaxation (20 atoms, 90 k-points, spin-polarised, 8 steps): 5 s on one H100 GPU.", "r²SCAN+U single point with band energies, 2 runs (20 atoms, 200 k-points, spin-polarised): 33 s (bands at 15 k-points) and 73 s (bands at 72 k-points) on 4 vCPUs.", "r²SCAN+U single point with band energies (20 atoms, 200 k-points, bands at 10 k-points, spin-polarised): 16 s on 16 vCPUs (Intel Xeon).", "The learned potential PET-OMat, first guess at the structure, which DFT may not use (20 atoms): 10 s on 4 vCPUs (AMD EPYC).", "r²SCAN+U single point, 10 runs (20 atoms): from 12 s (90 k-points, light settings) to 48 s (36 k-points, spin-polarised) on 4 vCPUs (AMD EPYC), summing to 5.9 min.", "r²SCAN+U single point, 24 runs (spin-polarised): from 15 s (20 atoms, 90 k-points, light settings) to 6.0 min (80 atoms, 48 k-points) on 16 vCPUs (AMD EPYC), summing to 25 min.", "r²SCAN+U relaxation, 4 runs (spin-polarised): from 29 s (20 atoms, 90 k-points, 4 steps) to 7.0 min (80 atoms, 3×3×3 k-mesh, 5 steps) on 16 vCPUs (AMD EPYC), summing to 9.0 min.", "r²SCAN+U single point with band energies, 4 runs (spin-polarised): from 15 s (20 atoms, 200 k-points, bands at 24 k-points) to 13 min (80 atoms, 48 k-points, bands at 121 k-points) on 16 vCPUs (AMD EPYC), summing to 25 min.", "The learned potential PET-OMat, relaxations of the shaken end members, with the choice of their supercell (80 atoms): 42 s on 4 vCPUs (AMD EPYC).", "icet and the learned potential PET-OMat, search for a special quasirandom structure, and its relaxation to start DFT from (80 atoms): 63 s on 4 vCPUs (AMD EPYC).", "r²SCAN+U relaxation, unconverged, 2 runs (80 atoms, 3×3×3 k-mesh, spin-polarised): 10 min (7 steps) and 11 min (6 steps) on 16 vCPUs (AMD EPYC).", "HSE06 single point with band energies (80 atoms, 8 k-points, bands at 2 k-points, spin-polarised): 6.7 min on 32 vCPUs (AMD EPYC).", "Together these used 29 vCPU-hours and 5 s of an H100.", "Its runs, timed or not, include those on its pure end members."]}}